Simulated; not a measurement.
{"formula": "K3NaNp2Se6", "space_group": "C2/m", "property": "Bader charges", "method": {"name": "r²SCAN+rVV10, with Bader's analysis of the density", "program": "our DFT code", "known_error": "In our tests on over 100 crystals, our DFT code's and VASP's mean charges of an element differed by 0.01 e in the median, and by about 0.3 e at most, in perchlorates, where our DFT code's match a calculation with all the electrons."}, "notes": ["A Bader charge is not an oxidation state: in a salt it's usually smaller, and in an alloy it also counts how the atoms share the space.", "Our own script averages the atoms' charges, and gives any maximum of the density on a bond between two like atoms of a non-metal or metalloid to those atoms.", "The values leave out spin–orbit coupling.", "The remaining notes are on the crystal's structure and ground state.", "A partly filled 5f shell has several states in r²SCAN, and a calculation can end in one that is up to 0.1 eV per atom above the lowest, with another gap and another ranking of the magnetic orders.", "The ground state's moments on neptunium are the spins alone, without the orbital moments that spin–orbit coupling brings. The real moments on neptunium, and their order, may be quite different, or they may vanish.", "r²SCAN puts the filled 5f levels of neptunium too high and the empty ones too low, so the real gap may be much wider than r²SCAN's.", "With spin–orbit coupling a gap in r²SCAN+rVV10 is usually too narrow, so it needn't be nearer the real one than the gap without.", "r²SCAN+rVV10 can choose the wrong magnetic order, or give one to a crystal that really has none."], "caution": "The crystal's structure or ground state is in some doubt; see the notes after the results.", "values": {"mean_charges_e": {"K": 0.8, "Na": 0.86, "Np": 1.93, "Se": -1.19}, "mean_basin_volumes_Å3": {"K": 21.6, "Na": 9.8, "Np": 20.5, "Se": 39.3}}, "structure": {"cell": {"a": 7.355, "b": 12.734, "c": 7.889, "beta": 108.02}, "sites": [["K", "2a", 0, 0, 0], ["K", "4g", 0, 0.3424, 0], ["Na", "2d", 0, 0.5, 0.5], ["Np", "4h", 0, 0.1675, 0.5], ["Se", "4i", 0.2148, 0, 0.7053], ["Se", "8j", 0.2479, 0.3222, 0.7095]], "relaxed_in": "r²SCAN+rVV10", "starting_structure": "a calculated one from the Alexandria database"}, "ground_state": {"method": "r²SCAN+rVV10", "program": "our DFT code", "energy_above_hull_meV_per_atom": 0, "magnetic_order": "antiferromagnetic"}, "notes_on_the_results": {"notes": ["The remaining notes are on the crystal's structure and ground state.", "The ground state's band edges weren't searched for again with spin–orbit coupling, so its gap with that may be too wide."]}, "run_times": {"this_property": ["Our DFT code, r²SCAN+rVV10 single point with Bader charges (24 atoms, 60 k-points, spin-polarised): 16 min on 32 vCPUs (Intel Xeon)."]}}